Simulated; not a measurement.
{"formula": "Ca2HfO4", "space_group": "Pbam", "property": "electric field gradients and quadrupole couplings", "method": {"name": "r²SCAN", "program": "dft", "known_error": "In our tests on 74 crystals, 83 quadrupole couplings of various elements lay typically 10% from the measured ones, and within 25% four times in five, though small ones can be far off."}, "notes": ["The gradients are for atoms at rest. Vzz is the tensor's principal value of largest size. A coupling is the size of eQVzz/h, for the isotope's tabulated quadrupole moment Q (Stone, IAEA, INDC(NDS)-0833, 2021). A site's number counts its element's sites in the structure's order.", "Spin–orbit coupling is left out, which can move the gradients at and beside Hf. In our tests it moved some heavy elements' by next to nothing, and Bi's in Bi₂Se₃ by over half.", "The remaining notes are on the crystal's structure and ground state.", "The gap in r²SCAN is typically 20 to 30% too narrow, by our tests."], "caution": "The crystal's structure or ground state is in some doubt; see the notes after the results.", "structure": {"cell": {"a": 5.709, "b": 9.847, "c": 3.263}, "sites": [["Ca", "4g", 0.0669, 0.3195, 0], ["Hf", "2b", 0, 0, 0.5], ["O", "4g", 0.2278, 0.0445, 0], ["O", "4h", 0.138, 0.8066, 0.5]], "relaxed_in": "r²SCAN", "starting_structure": "a calculated one from the Materials Project"}, "values": {"sites": {"Ca": {"Vzz_1e21_V_per_m2": -2.88, "asymmetry": 0.71, "isotope": "43Ca", "quadrupole_coupling_size_MHz": 2.84, "highest_NQR_line_MHz": 0.575}, "Hf": {"Vzz_1e21_V_per_m2": 26.4, "asymmetry": 0.77, "isotope": "177Hf", "quadrupole_coupling_size_MHz": 2154, "highest_NQR_line_MHz": 432}, "O1": {"Vzz_1e21_V_per_m2": -1.1, "asymmetry": 0.78, "Vzz_axis": "at 63° to its shortest bond (to Hf)", "isotope": "17O", "quadrupole_coupling_size_MHz": 0.682, "highest_NQR_line_MHz": 0.187}, "O2": {"Vzz_1e21_V_per_m2": -1.2, "asymmetry": 0.78, "Vzz_axis": "towards a neighbouring Hf", "isotope": "17O", "quadrupole_coupling_size_MHz": 0.744, "highest_NQR_line_MHz": 0.204}}}, "ground_state": {"method": "r²SCAN", "program": "dft", "energy_above_hull_meV_per_atom": 3, "magnetic_order": "none"}, "notes_on_the_results": {"notes": ["By Löwdin's projections, O1's p orbital along the axis of Vzz holds 1.69 electrons, and the two across it 1.67 each on average; O2's p orbital along the axis of Vzz holds 1.69 electrons, and the two across it 1.67 each on average. These counts move charge from anions to cations, so they compare only between sites with like neighbours, and to about 0.03 electron. So small an imbalance says little about the gradient.", "The remaining notes are on the crystal's structure and ground state.", "Learned potentials relaxed some other structures of this formula and put them higher, and DFT didn't calculate them, so one may still be lower."]}, "run_times": {"this_property": ["r²SCAN single point with electric field gradients (14 atoms, 210 k-points): 25 s on 4 vCPUs (Intel Xeon).", "r²SCAN single point (14 atoms, 210 k-points): 31 s on 4 vCPUs (AMD EPYC).", "Together these used 3.7 vCPU-minutes."]}}